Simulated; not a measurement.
{"formula": "Ga2SiSe", "space_group": "I-42d", "property": "refractive index and optical absorption", "method": {"name": "r²SCAN by independent particles, moved to HSE06's gap, without excitons, local fields, phonons or spin–orbit coupling", "program": "dft", "known_error": "In our tests on 54 crystals with direct gaps over 1.2 eV, it missed the refractive index measured below the gap by 3% on average, while Abbe numbers were about a quarter too high, and absorption near the edge was often only half the measured."}, "notes": ["The onsets share the error of HSE06's gap. In our tests on 150 semiconductors to which it gave 1 to 4 eV, HSE06 missed the measured gap by 0.3 eV on average, and was up to about 1 eV too narrow in ionic ones.", "The remaining notes are on the crystal's structure and ground state.", "The gap in r²SCAN is typically 20 to 30% too narrow, by our tests."], "caution": "Some of these results are doubtful; see the notes after them.", "structure": {"cell": {"a": 5.679, "c": 11.481}, "sites": [["Ga", "8d", 0.2233, 0.25, 0.125], ["Si", "4a", 0, 0, 0], ["Se", "4b", 0, 0, 0.5]], "relaxed_in": "r²SCAN", "starting_structure": "a calculated one from the Alexandria database"}, "values": {"refractive_index_at_long_wavelengths": 3.21, "electronic_permittivity": 10.3, "refractive_index_at_589_nm": 3.95, "refractive_index_at_589_nm_by_polarisation": {"across c": 3.85, "along c": 4.13}, "birefringence_at_long_wavelengths": 0.055, "birefringence_at_589_nm": 0.273, "abbe_number": null, "onset_of_direct_absorption_at_1_per_μm_eV": 1.9, "onset_above_band_gap_eV": 0.15, "onset_of_direct_absorption_at_10_per_μm_eV": 2.49, "direct_absorption_at_589_nm_per_μm": 2.6, "efficiency_of_an_ideal_solar_cell_0.5_μm_thick_by_direct_absorption_percent": 22.2}, "ground_state": {"method": "r²SCAN", "program": "dft", "energy_above_hull_meV_per_atom": 37, "magnetic_order": "none"}, "notes_on_the_results": {"notes": ["Every transition is moved up by 0.36 eV, which makes the least direct gap 1.85 eV, as in HSE06. The band gap in HSE06 is 1.75 eV, and without phonons nothing is absorbed between the two.", "The transition across r²SCAN's least direct gap, at Γ, is allowed: its Kane energy 2|p|²/m is 10.03 eV, as a mean over polarisations (15 across c and 0.00 along c). That is summed over the 2 transitions within about 0.03 eV of the lowest. Another strong transition lies only 0.04 eV higher, and isn't counted.", "The polarisations' onsets lie close together: their spread, from where one reaches 1 per μm to where all do, is 0.05 eV.", "Up to 9 eV, the mean ε₂, smoothed, has peaks of 13 at 2.8 eV and 16 at 3.9 eV.", "Light of 589 nm lies above the direct gap, so the index there is the real part of a complex one, which we haven't tested and which can change fast with the wavelength. The mean index rises by 0.9268 from 656 to 486 nm, for an Abbe number of 3.2, which doesn't count, since the crystal absorbs at or near those wavelengths.", "Sunlight (AM1.5G) offers 20.9 mA/cm² above the band gap of 1.75 eV, of which a film 500 nm thick on a mirror, with no reflection at its front, absorbs 16.6 by direct transitions. With only the radiative loss of a perfect absorber with that gap, a film's efficiency would be 22.2%.", "Spin–orbit coupling, which is left out, narrows the band gap by 0.09 eV, and may move the onsets by as much."]}, "run_times": {"this_property": ["HSE06 single point with band energies (8 atoms, 75 k-points, bands at 2 k-points): 19 s on 16 vCPUs (AMD EPYC).", "r²SCAN single point with independent-particle optics, 2 runs (8 atoms, 5×5×5 k-mesh): 8 s (1 k-point for the optics, 13 empty bands) and 70 s (35 empty bands) on 4 vCPUs (AMD EPYC).", "Together these used 10 vCPU-minutes."]}}